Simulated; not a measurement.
{"formula": "BaV7O9", "space_group": "P4/mmm", "property": "electric field gradients and quadrupole couplings", "method": {"name": "r²SCAN+U (U = 1 eV on V)", "program": "dft", "known_error": "In our tests on 74 crystals, none a known magnet or with a U, 83 quadrupole couplings lay typically 10% from the measured ones, but small ones can be far off, and in four salts with nearly degenerate d orbitals Fe's Mössbauer splittings were mostly 1.6 to 3 times too large."}, "notes": ["The gradients are for atoms at rest. Vzz is the tensor's principal value of largest size. A coupling is the size of eQVzz/h, for the isotope's tabulated quadrupole moment Q (Stone, IAEA, INDC(NDS)-0833, 2021). A site's number counts its element's sites in the structure's order.", "The remaining notes are on the crystal's structure and ground state.", "r²SCAN+U can choose the wrong magnetic order, or give one to a crystal that really has none."], "caution": "Some of these results are doubtful; see the notes after them.", "structure": {"cell": {"a": 3.992, "c": 12.031}, "sites": [["Ba", "1a", 0, 0, 0], ["V", "1d", 0.5, 0.5, 0.5], ["V", "2h", 0.5, 0.5, 0.163], ["V", "4i", 0, 0.5, 0.3331], ["O", "1c", 0.5, 0.5, 0], ["O", "2e", 0, 0.5, 0.5], ["O", "2g", 0, 0, 0.3361], ["O", "4i", 0, 0.5, 0.174]], "relaxed_in": "r²SCAN+U (U = 1 eV on V)", "starting_structure": "a guess, made by putting other elements into another crystal's structure, and relaxing or resizing it with learned potentials"}, "values": {"sites": {"Ba": {"Vzz_1e21_V_per_m2": 1.23, "asymmetry": 0.0, "isotope": "137Ba", "quadrupole_coupling_size_MHz": 7.01, "highest_NQR_line_MHz": 3.51}, "V1": {"Vzz_1e21_V_per_m2": -1.96, "asymmetry": 0.0, "Vzz_axis": "along c", "isotope": "51V", "quadrupole_coupling_size_MHz": 2.46, "highest_NQR_line_MHz": 0.528}, "V2": {"Vzz_1e21_V_per_m2": -4.52, "asymmetry": 0.77, "Vzz_axis": "along c (towards a neighbouring O)", "isotope": "51V", "quadrupole_coupling_size_MHz": 5.68, "highest_NQR_line_MHz": 1.14}, "V3": {"Vzz_1e21_V_per_m2": 4.74, "asymmetry": 0.48, "Vzz_axis": "at right angles to c (towards a neighbouring O)", "isotope": "51V", "quadrupole_coupling_size_MHz": 5.96, "highest_NQR_line_MHz": 1.25}, "O1": {"Vzz_1e21_V_per_m2": 5.38, "asymmetry": 0.0, "isotope": "17O", "quadrupole_coupling_size_MHz": 3.33, "highest_NQR_line_MHz": 0.999}, "O2": {"Vzz_1e21_V_per_m2": -4.25, "asymmetry": 0.01, "isotope": "17O", "quadrupole_coupling_size_MHz": 2.63, "highest_NQR_line_MHz": 0.788}, "O3": {"Vzz_1e21_V_per_m2": -4.4, "asymmetry": 0.09, "isotope": "17O", "quadrupole_coupling_size_MHz": 2.72, "highest_NQR_line_MHz": 0.815}, "O4": {"Vzz_1e21_V_per_m2": -2.45, "asymmetry": 0.72, "isotope": "17O", "quadrupole_coupling_size_MHz": 1.51, "highest_NQR_line_MHz": 0.42}}}, "ground_state": {"method": "r²SCAN+U", "program": "dft", "energy_above_hull_meV_per_atom": 186, "magnetic_order": "antiferromagnetic", "kind_of_order_is_decided_in_this_method": false}, "notes_on_the_results": {"notes": ["At V1, a coarser mesh of k-points changes the gradient by 23%.", "By Löwdin's projections, V1's d orbitals hold 3.61 electrons, and dxy + dx²−y² − (dxz + dyz)/2 − dz² is −0.62, with z along the axis of Vzz; V2's d orbitals hold 3.44 electrons, and dxy + dx²−y² − (dxz + dyz)/2 − dz² is −0.54, with z along the axis of Vzz; V3's d orbitals hold 3.56 electrons, and dxy + dx²−y² − (dxz + dyz)/2 − dz² is +0.49, with z along the axis of Vzz. These counts move charge from anions to cations, so they compare only between sites with like neighbours, and to about 0.03 electron. A positive imbalance makes Vzz more positive, but uneven p orbitals, which aren't counted, often outweigh it.", "At Ba, O1, O2, O3 and O4, a coarser mesh of k-points may change the gradient by up to a quarter, or by 0.04 × 10²¹ V/m² where it is small.", "The gradients are those of the magnetic state, whose order, uneven filling of the orbitals or slight distortion can give a site a gradient or an asymmetry that the structure's symmetry forbids. Where it makes a site's atoms differ, the largest is given. Vzz runs from +3.42 to +4.74 at V3 and from −2.45 to +1.76 at O4. An NQR line leaves out the hyperfine field of that order, which would split it.", "The remaining notes are on the crystal's structure and ground state.", "The lowest calculated mixture of competing phases rests on the fitted energy of V, with which that metal's compounds are usually off by 0.1 eV for each of its atoms, and seldom by over 0.3. Alloys and other metal-rich compounds of V are left out in r²SCAN+U, and one of them might lower the mixture.", "The magnetic order is undecided, since the states that were compared may fill their orbitals differently.", "In its magnetic order, a distortion shifts atoms by up to 0.04 Å, which is averaged out in the structure that is given.", "The electrons with a U may settle in several states, and this is the lowest that a search found in this cell.", "The crystal comes out as a metal with its U, which suits insulators: a U favours moments, and an order of charges or orbitals that would open a gap can be missed."]}, "run_times": {"this_property": ["r²SCAN+U single point with electric field gradients, 2 runs (34 atoms, spin-polarised): 38 s (144 k-points) and 84 s (324 k-points) on 16 vCPUs (AMD EPYC).", "r²SCAN+U single point (34 atoms, 242 k-points, spin-polarised): 1.8 min on 16 vCPUs (AMD EPYC).", "Together these used 62 vCPU-minutes."]}}